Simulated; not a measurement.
{"formula": "Zr3TiSe8", "space_group": "R-3m", "property": "band gap under pressure", "method": {"name": "r²SCAN+rVV10, from cells of slightly less and more volume with the shape and atoms relaxed, at 0 K", "program": "dft", "known_error": "In our tests of r²SCAN on nine mostly stiff crystals without moments, the gap's dE/d ln V was on average 1.0 eV from the measured one and its dE/dP 7 meV per GPa, though a soft crystal's error per GPa can be many times that."}, "notes": ["Its molecules, chains or layers are only weakly bound to one another, so the modulus, and any slope per GPa, is rough."], "caution": "The crystal's structure or ground state is in some doubt; see the notes after the results.", "values": {"gap_slope_with_pressure_meV_per_GPa": -103, "gap_slope_with_log_volume_eV": 2.82, "least_direct_gap_slope_with_log_volume_eV": 2.82, "hydrostatic_bulk_modulus_GPa": 27.4}, "structure": {"cell": {"a": 7.473, "c": 18.978}, "sites": [["Zr", "9d", 0.5, 0, 0.5], ["Ti", "3b", 0, 0, 0.5], ["Se", "6c", 0, 0, 0.2503], ["Se", "18h", 0.1606, 0.8394, 0.5813]], "relaxed_in": "r²SCAN+rVV10", "starting_structure": "a calculated one from the Alexandria database"}, "ground_state": {"method": "r²SCAN+rVV10", "program": "dft", "energy_above_hull_meV_per_atom": 25, "band_gap_eV": 0.23, "magnetic_order": "none"}, "notes_on_the_results": {"notes": ["With 1% less and more volume (steps of 0.01 in ln V), and the shape and atoms relaxed, the pressure changes by +0.30 and −0.25 GPa, which is a bulk modulus of 27.4 GPa. Each 1% of volume changes a by 0.15% and c by 0.71%.", "The r²SCAN+rVV10 gap changes by −28 meV when squeezed and by +28 meV when stretched, so dE/d ln V is 2.82 eV and dE/dP is −102.6 meV per GPa.", "The gap stays direct, so the least direct gap has nearly the same slope.", "The remaining notes are on the crystal's structure and ground state.", "The crystal's relaxation began in space group C2/m with 12 atoms in the primitive cell, and ended within 0.03 Å of the higher symmetry of space group R-3m.", "In r²SCAN+rVV10, a gap as narrow as this crystal's is often half the real one, or less."]}, "run_times": {"this_property": ["r²SCAN+rVV10 relaxation in a fixed cell, 9 runs (12 atoms, 5×5×5 k-mesh): from 10 s (1 step) to 22 s (4 steps) on 16 vCPUs, summing to 2.3 min.", "r²SCAN+rVV10 single point with band energies, 2 runs (12 atoms, 72 k-points, bands at 134 k-points): 17 s each on 16 vCPUs (AMD EPYC).", "Together these used 46 vCPU-minutes."]}}